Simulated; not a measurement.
{"fragment": "cyclo[CH2CH2CH2CH2CH2CH]", "formula": "C6H11", "face": "tetragonal WSi₂(112)", "about": "Part of a network of reactions for the thermal atomic layer deposition of WSi2 on itself. The slab was cut from the crystal at rev-vdW-DF2's lattice (a = 3.226, c = 7.858 Å), and is 8.4 Å thick, with its lowest 57% of atoms held and Si outermost. In rev-vdW-DF2 it had the lowest surface energy of 19 endings of 9 low-index faces that aren't polar, each in its smallest cell, at chemical potentials midway between those of the film's equilibria with its two neighbouring solids. In rev-vdW-DF2's tests of this slab with Cl, CO and an adatom, a finer k-mesh than the energies' moved an energy of adsorption by up to 0.005 eV (0.3%), a wider cell (where the site was the same) by 0.04 eV (2.4%), and more held layers by 0.09 eV (5.5%), where the percentages are of those energies' mean size. Its outer atoms shift off their symmetric places, in patterns that lie within 0.02 eV a cell of one another. The film is taken to be this form of the crystal, though it may grow in another, or be amorphous.", "method": "Plane-wave PAW DFT. rev-vdW-DF2 made the structures and vibrations, from starts that learned potentials proposed, and r²SCAN+rVV10, optB88-vdW and RPBE are single points on those structures. optB88-vdW is close kin to rev-vdW-DF2, so their agreement shows little, and RPBE has no dispersion, so it binds large fragments too weakly. A star marks what is adsorbed. Each fragment is alone in its cell on a clean face, where a film that grows is crowded and rough. Energies are electronic, with no zero-point energy unless they say so. The slab is W24Si60, with its lowest 48 atoms held, in a cell of 1.24 nm² by 27.5 Å, with a dipole correction. Its k-mesh is 2×2 shifted for structures and 3×3 for energies, which are extrapolated from a Gaussian smearing of 0.2 eV. Each energy had a search for lower electronic states. rev-vdW-DF2's also tested for a magnet, and the other methods have spin only where it found one. Free molecules and solids were relaxed in rev-vdW-DF2 too, in cells and meshes of their own, and each method has one cutoff for them and the slab. Atoms count as bonded within 1.22 times the sum of their covalent radii plus 0.1 Å, and hollows of different stacking aren't told apart. Wavenumbers are with the slab held still, so by the reduced mass the stretch of a bond to one of its atoms is too low, by up to about half where that atom is much the lighter.", "search": "The learned potential PET-MAD relaxed 112 starts, which were made by docking it at random sites. It then tried 96 changes to the lowest. Another learned potential relaxed 144 more starts. DFT relaxed 5 of the proposed structures.", "known_errors": ["Against 9 binding energies of H, O and small molecules on Ru, Rh and Ir, derived from measurements, the mean absolute error was 0.33 eV (29% of the mean size) in rev-vdW-DF2, 0.49 (43%) in r²SCAN+rVV10, 0.33 (29%) in optB88-vdW and 0.29 (25%) in RPBE. In rev-vdW-DF2, all of them were too strong. RPBE's error is mostly that of NH₃ and two alkanes, which it binds too weakly or not at all. In rev-vdW-DF2, 7 differences between them of over 0.2 eV (0.61 on average) were 25% off, and 100% had the right sign. So rev-vdW-DF2 missed our pass mark (0.2 eV and 25%, with differences under 50% off and 85% right in sign). Trends between faces are barely tested. No measured case had a halogen, a precursor or a large ligand, or was on Mo or a compound.", "A random 75 early fragments were searched again, about three times as hard and from another seed. In rev-vdW-DF2 that found a state over 0.1 eV lower (3% of a mean formation energy) in 6 of them, by at most 0.8 eV. The larger ones among them had had about 50 to 65 starts on PET-MAD, where later ones have 112."], "first_starts_that_became_something_else_on_PET-MAD": {"cyclo[CH2CH2CH2CH2CHCH]* + H*": 1}, "formation_energy_eV": {"reaction": "6 CH4(g) → cyclo[CH2CH2CH2CH2CH2CH]* + 6.5 H2(g)", "rev-vdW-DF2": 3.07, "r²SCAN+rVV10": 3.54, "optB88-vdW": 3.0, "RPBE": 4.87, "range": "1.87 eV, 52% of their mean size (0.54 eV without RPBE)", "signs": "agree"}, "in_rev-vdW-DF2": {"bonded": "C to 1 Si", "bonds_to_the_slab_Å": {"C1–Si(s)": [1.93]}, "own_bonds_Å": {"C1–C3": 1.54, "C3–C6": 1.53, "C6–C9": 1.53, "C9–C12": 1.53, "C1–C15": 1.54, "C12–C15": 1.53}, "bader_charge_e": -0.61, "bader_charges_e": {"C1": -0.62, "C3": 0.04, "C6": 0.04, "C9": 0.05, "C12": 0.04, "C15": 0.04}, "work_function_eV": {"clean": 4.63, "with_it": 4.34}, "largest_move_of_a_slab_atom_Å": 0.14, "poses_and_their_eV_above_it_on_the_structures_mesh": [["C to 1 Si", 0.0], ["C to 1 Si", 0.02]], "structure_Å": "C1 0.00 0.00 2.06; H2 -0.64 0.91 2.08; C3 1.33 0.33 2.74; H4 1.86 1.13 2.20; H5 1.11 0.73 3.75; C6 2.22 -0.90 2.89; H7 3.16 -0.64 3.40; H8 2.51 -1.26 1.88; C9 1.50 -2.02 3.65; H10 2.14 -2.92 3.71; H11 1.32 -1.69 4.69; C12 0.16 -2.37 3.00; H13 -0.38 -3.12 3.60; H14 0.35 -2.85 2.02; C15 -0.73 -1.14 2.79; H16 -1.65 -1.42 2.27; H17 -1.03 -0.75 3.79; Si(s) 0.18 -0.23 0.14"}, "run_times": ["a search for a fragment's poses with the learned potential PET-MAD (101 atoms): 561 s on 16 vCPUs (AMD EPYC).", "relaxations with a learned potential, and not DFT (101 atoms): 14 s on one shared H100.", "rev-vdW-DF2 relaxation of a slab, 6 runs (84 to 101 atoms): 26 to 1,416 s each on 16 vCPUs (AMD EPYC, Intel Xeon).", "rev-vdW-DF2 single point on a slab, with a search for lower electronic states, 3 runs (84 to 101 atoms): 15 to 832 s each on 16 vCPUs (AMD EPYC, Intel Xeon).", "r²SCAN+rVV10 single point on a slab, with a search for lower electronic states, 2 runs (84 to 101 atoms): 90 to 112 s each on 16 vCPUs (AMD EPYC).", "optB88-vdW single point on a slab, with a search for lower electronic states, 2 runs (84 to 101 atoms): 30 to 64 s each on 16 vCPUs (AMD EPYC, Intel Xeon).", "RPBE single point on a slab, with a search for lower electronic states, 2 runs (84 to 101 atoms): 39 to 40 s each on 16 vCPUs (AMD EPYC, Intel Xeon).", "rev-vdW-DF2 force constants of an adsorbate by finite differences in the DFT code, 3 runs (101 atoms): 484 to 1,060 s each on 16 vCPUs (AMD EPYC, Intel Xeon)."]}